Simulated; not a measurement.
{"formula": "CePu2PN5", "space_group": "I4/mcm", "property": "plasma frequency and Fermi velocity", "method": {"name": "r²SCAN", "program": "The DFT code and BoltzTraP2 26.3.1", "known_error": "In our tests on 28 metals, its plasma frequencies missed the measured ones by 13% in the median and were mostly too high, most of all in the magnets Fe and FeSn, at 1.7 and 2.6 times the measured."}, "notes": ["BoltzTraP2 interpolated the bands from 219 irreducible k-points. The sums over the Fermi surface are at 300 K, without spin–orbit coupling. The plasma frequency is Drude's, unscreened. All electrons are taken to have one mean free path λ, which isn't calculated. Correlations that make electrons heavier are left out.", "In reality an actinide's 5f bands are much changed by spin–orbit coupling and by correlation, which are left out, so these figures are only a rough guide wherever those bands reach the Fermi level.", "These are the figures of the magnetic order that is given, and can change much with that order.", "Where Ce's 4f states lie at the Fermi level, their correlation can make the real velocity and plasma frequency far lower.", "The remaining notes are on the crystal's structure and ground state.", "r²SCAN leaves the 4f electron of trivalent Ce at the Fermi level, which can make an insulator a metal. A partly filled 4f shell has several states in r²SCAN, and a calculation can end in one that is up to 0.1 eV per atom above the lowest.", "A partly filled 5f shell has several states in r²SCAN, and a calculation can end in one that is up to 0.1 eV per atom above the lowest, with another gap and another ranking of the magnetic orders. In our tests, r²SCAN's volumes for metals with moments on plutonium ran from 6% too small to 10% too large.", "The ground state's moments on plutonium are the spins alone, without the orbital moments that spin–orbit coupling brings. The real moments on plutonium, and their order, may be quite different, and in many such metals they vanish.", "DFT can miss strong correlation in the 5f bands of plutonium, so the real states at the Fermi level may be quite different.", "r²SCAN can give a metal moments that are too large, or that the real one lacks, and can choose the wrong order."], "caution": "The crystal's structure or ground state is in some doubt; see the notes after the results.", "structure": {"cell": {"a": 6.579, "c": 10.764}, "sites": [["Ce", "4a", 0, 0, 0.25], ["Pu", "8h", 0.18, 0.68, 0], ["P", "4b", 0, 0.5, 0.25], ["N", "4c", 0, 0, 0], ["N", "16l", 0.1367, 0.6367, 0.3475]], "relaxed_in": "r²SCAN", "starting_structure": "a calculated one from the Alexandria database"}, "values": {"plasma_frequency_eV": 0.37, "rms_fermi_velocity_1e5_m_per_s": 0.42, "resistivity_times_mean_free_path_1e-16_ohm_m2": 177, "lowest_plasma_frequency_eV": 0.32, "highest_plasma_frequency_eV": 0.39, "resistivity_times_mean_free_path_along_best_axis_1e-16_ohm_m2": 168, "resistivity_times_mean_free_path_along_worst_axis_1e-16_ohm_m2": 198, "spin_polarisation_of_current_percent": 100}, "ground_state": {"method": "r²SCAN", "program": "dft", "energy_above_hull_meV_per_atom": 0, "magnetic_order": "ferromagnetic"}, "notes_on_the_results": {"notes": ["The plasma frequency is 0.39 eV in the ab plane and 0.32 along c, with a root mean square of 0.37.", "The resistivity times λ is 168 × 10⁻¹⁶ Ω m² in the ab plane and 198 along c, with a harmonic mean of 177.", "The mean plasma frequency is 0.37 eV for the majority spin and 0.00 eV for the minority spin, which add in squares. In these sums the two spins have 0.39 and 0.00 states per eV and atom. With one relaxation time, the current's spin polarisation is 100%, in favour of the majority spin.", "The remaining notes are on the crystal's structure and ground state.", "Spin–orbit coupling takes the ground state's density of states at the Fermi level from 0.49 to 1.13 per eV per atom. So large a change may come from a sharp peak, and is then unreliable."]}, "run_times": {"this_property": ["r²SCAN single point with band energies, 5 runs (18 atoms, 432 k-points, spin-polarised): from 2.3 min (bands at 219 k-points) to 4.2 min (bands at 40 k-points) on 16 vCPUs (Intel Xeon), summing to 15 min.", "BoltzTraP2, band interpolation and Boltzmann transport, 3 runs (18 atoms, 11 bands): from 4 s (89 irreducible k-points) to 5 s (219 irreducible k-points) on 4 vCPUs (AMD EPYC), summing to 14 s.", "Together these used 4.0 vCPU-hours."]}}